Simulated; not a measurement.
{"formula": "Y2RhIrAl", "space_group": "Imm2", "property": "Bader charges", "method": {"name": "r²SCAN, with Bader's analysis of the density", "program": "our DFT code", "known_error": "In our tests on over 100 crystals, our DFT code's and VASP's mean charges of an element differed by 0.01 e in the median, and by about 0.3 e at most, in perchlorates, where our DFT code's match a calculation with all the electrons."}, "notes": ["A Bader charge is not an oxidation state: in a salt it's usually smaller, and in an alloy it also counts how the atoms share the space.", "Our own script averages the atoms' charges, and gives any maximum of the density on a bond between two like atoms of a non-metal or metalloid to those atoms.", "Electrons between the atoms, as in an electride, count as an atom's unless the density has a maximum there.", "The values leave out spin–orbit coupling."], "values": {"mean_charges_e": {"Y": 1.67, "Rh": -2.06, "Ir": -2.68, "Al": 1.41}, "mean_basin_volumes_Å3": {"Y": 15.4, "Rh": 27.6, "Ir": 31.4, "Al": 10.7}}, "structure": {"cell": {"a": 4.077, "b": 8.465, "c": 5.833}, "sites": [["Y", "4d", 0, 0.3019, 0], ["Rh", "2a", 0, 0, 0.2526], ["Ir", "2a", 0, 0, 0.7408], ["Al", "2b", 0, 0.5, 0.4956]], "relaxed_in": "r²SCAN", "starting_structure": "a calculated one from the Open Quantum Materials Database"}, "ground_state": {"method": "r²SCAN", "program": "our DFT code", "energy_above_hull_meV_per_atom": 0, "magnetic_order": "none"}, "run_times": {"this_property": ["Our DFT code, r²SCAN single point with Bader charges (5 atoms, 864 k-points): 32 s on 4 vCPUs (AMD EPYC)."]}}